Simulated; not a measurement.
{"series": "The ions of Hf(NH2)2(NMe2)ₙ, in the gas", "what_changes": "the number of NMe2 ligands, n", "about": "These values are gathered from the members' own records, and the series may have further members that aren't given here. A pair of members is compared in the methods that have both. The methods disagree on it if two put it in opposite orders, each by more than any stated margin, and it's otherwise too close to tell if one is within that margin. Signs are counted likewise. A percentage is null where the mean size is within the margin. Agreement between methods doesn't show that they're right.", "quantities": [{"quantity": "the vertical ionisation energy, in eV", "methods_and_checks": ["Single points in PySCF, in a triple-zeta basis with diffuse functions (quadruple zeta for CCSD(T)), on ωB97X-D3(BJ) structures, with a shared spin–orbit shift and, unless the value is vertical, zero-point energy. A member may never have been made. The check that follows covers only the members that are marked as within it. On 24 measured vertical ionisation energies of transition metals' compounds (d⁰ and d¹⁰ halides and oxides, metallocenes and two carbonyls), ωB97M-V is off by a mean of 0.22 eV (2.3%), which passes the limit of 5% that was set beforehand, as do its trends."], "members": [{"member": "Hf(NH2)2", "ωB97M-V": 6.63, "PBE0-D3(BJ)": 6.4, "r²SCAN-D4": 6.26, "B2GP-PLYP-D3(BJ)": 6.5, "CCSD(T)": 6.69}, {"member": "Hf(NH2)2(NMe2)", "ωB97M-V": 5.72, "PBE0-D3(BJ)": 5.76, "r²SCAN-D4": 5.82, "B2GP-PLYP-D3(BJ)": 5.68, "CCSD(T)": 5.73}, {"member": "Hf(NH2)2(NMe2)2", "ωB97M-V": 7.83, "PBE0-D3(BJ)": 7.47, "r²SCAN-D4": 7.19, "B2GP-PLYP-D3(BJ)": 7.82}], "agreement": {"margin": 0.05, "all methods": {"on_each_member's_sign": {"agree": 3, "disagree": 0}, "on_each_pair's_order": {"agree": 3, "disagree": 0}}, "PBE0-D3(BJ) against ωB97M-V": {"on_each_member's_sign": {"agree": 3, "disagree": 0}, "on_each_pair's_order": {"agree": 3, "disagree": 0}, "mean_difference": -0.183, "mean_absolute_difference_as_percent_of_the_mean_size": 3.1, "mean_absolute_difference_in_changes_between_members_as_percent_of_their_mean_size": 19.0}, "r²SCAN-D4 against ωB97M-V": {"on_each_member's_sign": {"agree": 3, "disagree": 0}, "on_each_pair's_order": {"agree": 3, "disagree": 0}, "mean_difference": -0.303, "mean_absolute_difference_as_percent_of_the_mean_size": 5.5, "mean_absolute_difference_in_changes_between_members_as_percent_of_their_mean_size": 35.1}, "B2GP-PLYP-D3(BJ) against ωB97M-V": {"on_each_member's_sign": {"agree": 3, "disagree": 0}, "on_each_pair's_order": {"agree": 3, "disagree": 0}, "mean_difference": -0.06, "mean_absolute_difference_as_percent_of_the_mean_size": 0.9, "mean_absolute_difference_in_changes_between_members_as_percent_of_their_mean_size": 5.7}, "CCSD(T) against ωB97M-V": {"on_each_member's_sign": {"agree": 2, "disagree": 0}, "on_each_pair's_order": {"agree": 1, "disagree": 0}, "mean_difference": 0.035, "mean_absolute_difference_as_percent_of_the_mean_size": 0.6, "mean_absolute_difference_in_changes_between_members_as_percent_of_their_mean_size": 5.5}}}, {"quantity": "the adiabatic ionisation energy, in eV", "methods_and_checks": ["Single points in PySCF, in a triple-zeta basis with diffuse functions (quadruple zeta for CCSD(T)), on ωB97X-D3(BJ) structures, with a shared spin–orbit shift and, unless the value is vertical, zero-point energy. A member may never have been made. Each ion has the lowest form that any start reached. Other isomers weren't searched for, and may lie lower. The check that follows covers only the members that are marked as within it. On 23 measured adiabatic ionisation energies of transition metals' compounds (small oxides, carbonyls, Cp compounds and three monofluorides), ωB97M-V is off by a mean of 0.22 eV (2.9%), which passes the limit of 5% that was set beforehand, as do its trends."], "members": [{"member": "Hf(NH2)2", "ωB97M-V": 6.36, "PBE0-D3(BJ)": 6.1, "r²SCAN-D4": 5.88, "B2GP-PLYP-D3(BJ)": 6.26, "CCSD(T)": 6.47}, {"member": "Hf(NH2)2(NMe2)", "ωB97M-V": 5.57, "PBE0-D3(BJ)": 5.59, "r²SCAN-D4": 5.64, "B2GP-PLYP-D3(BJ)": 5.55, "CCSD(T)": 5.64}, {"member": "Hf(NH2)2(NMe2)2", "ωB97M-V": 7.09, "PBE0-D3(BJ)": 6.85, "r²SCAN-D4": 6.72, "B2GP-PLYP-D3(BJ)": 7.05}], "agreement": {"margin": 0.05, "all methods": {"on_each_member's_sign": {"agree": 3, "disagree": 0}, "on_each_pair's_order": {"agree": 3, "disagree": 0}}, "PBE0-D3(BJ) against ωB97M-V": {"on_each_member's_sign": {"agree": 3, "disagree": 0}, "on_each_pair's_order": {"agree": 3, "disagree": 0}, "mean_difference": -0.16, "mean_absolute_difference_as_percent_of_the_mean_size": 2.7, "mean_absolute_difference_in_changes_between_members_as_percent_of_their_mean_size": 18.4}, "r²SCAN-D4 against ωB97M-V": {"on_each_member's_sign": {"agree": 3, "disagree": 0}, "on_each_pair's_order": {"agree": 3, "disagree": 0}, "mean_difference": -0.26, "mean_absolute_difference_as_percent_of_the_mean_size": 4.8, "mean_absolute_difference_in_changes_between_members_as_percent_of_their_mean_size": 36.2}, "B2GP-PLYP-D3(BJ) against ωB97M-V": {"on_each_member's_sign": {"agree": 3, "disagree": 0}, "on_each_pair's_order": {"agree": 3, "disagree": 0}, "mean_difference": -0.0533, "mean_absolute_difference_as_percent_of_the_mean_size": 0.8, "mean_absolute_difference_in_changes_between_members_as_percent_of_their_mean_size": 5.3}, "CCSD(T) against ωB97M-V": {"on_each_member's_sign": {"agree": 2, "disagree": 0}, "on_each_pair's_order": {"agree": 1, "disagree": 0}, "mean_difference": 0.09, "mean_absolute_difference_as_percent_of_the_mean_size": 1.5, "mean_absolute_difference_in_changes_between_members_as_percent_of_their_mean_size": 5.1}}}, {"quantity": "the adiabatic electron affinity, in eV", "methods_and_checks": ["Single points in PySCF, in a triple-zeta basis with diffuse functions (quadruple zeta for CCSD(T)), on ωB97X-D3(BJ) structures, with a shared spin–orbit shift and, unless the value is vertical, zero-point energy. A member may never have been made. Each ion has the lowest form that any start reached. Other isomers weren't searched for, and may lie lower. The check that follows covers only the members that are marked as within it. On 36 measured adiabatic electron affinities of transition metals' compounds (mostly oxides and carbonyls, with only two halides), ωB97M-V is off by a mean of 0.20 eV (9.8%), which passes the limit of 12% that was set beforehand, as do its trends."], "members": [{"member": "Hf(NH2)2", "note": "Hf(NH2)2⁻ holds its electron so weakly that more diffuse functions might bind it markedly more.", "ωB97M-V": 0.05, "PBE0-D3(BJ)": 0.21, "r²SCAN-D4": 0.43, "B2GP-PLYP-D3(BJ)": 0.08, "CCSD(T)": 0.11}, {"member": "Hf(NH2)2(NMe2)", "ωB97M-V": 0.21, "PBE0-D3(BJ)": 0.15, "r²SCAN-D4": 0.1, "B2GP-PLYP-D3(BJ)": 0.3, "CCSD(T)": 0.41}, {"member": "Hf(NH2)2(NMe2)2", "note": "No form of Hf(NH2)2(NMe2)2⁻ was found that holds its electron and lies less than 1 eV above Hf(NH2)2(NMe2)2, in ωB97X-D3(BJ) and without zero-point energy."}], "agreement": {"margin": 0.05, "all methods": {"on_each_member's_sign": {"agree": 1, "disagree": 0, "too_close_to_tell": 1}, "on_each_pair's_order": {"agree": 0, "disagree": 1}}, "PBE0-D3(BJ) against ωB97M-V": {"on_each_member's_sign": {"agree": 1, "disagree": 0, "too_close_to_tell": 1}, "on_each_pair's_order": {"agree": 0, "disagree": 1}, "mean_difference": 0.05, "mean_absolute_difference_as_percent_of_the_mean_size": 84.6, "mean_absolute_difference_in_changes_between_members_as_percent_of_their_mean_size": 137.5}, "r²SCAN-D4 against ωB97M-V": {"on_each_member's_sign": {"agree": 1, "disagree": 0, "too_close_to_tell": 1}, "on_each_pair's_order": {"agree": 0, "disagree": 1}, "mean_difference": 0.135, "mean_absolute_difference_as_percent_of_the_mean_size": 188.5, "mean_absolute_difference_in_changes_between_members_as_percent_of_their_mean_size": 306.3}, "B2GP-PLYP-D3(BJ) against ωB97M-V": {"on_each_member's_sign": {"agree": 1, "disagree": 0, "too_close_to_tell": 1}, "on_each_pair's_order": {"agree": 1, "disagree": 0}, "mean_difference": 0.06, "mean_absolute_difference_as_percent_of_the_mean_size": 46.2, "mean_absolute_difference_in_changes_between_members_as_percent_of_their_mean_size": 37.5}, "CCSD(T) against ωB97M-V": {"on_each_member's_sign": {"agree": 1, "disagree": 0, "too_close_to_tell": 1}, "on_each_pair's_order": {"agree": 1, "disagree": 0}, "mean_difference": 0.13, "mean_absolute_difference_as_percent_of_the_mean_size": 100.0, "mean_absolute_difference_in_changes_between_members_as_percent_of_their_mean_size": 87.5}}}, {"quantity": "the peak of the total cross section for ionisation by electrons, in Å²", "methods_and_checks": ["The binary-encounter-Bethe (BEB) model, on PySCF's Hartree–Fock orbitals with its threshold moved to DFT's ionisation energy, or on G₀W₀'s levels from ωB97X-D3(BJ). Both have core potentials beyond Ne. On 1 measured peak cross section of a transition metal's compound, BEB on Hartree–Fock's levels is off by 0.30 Å² (2.0%), but that is too few to judge."], "members": [{"member": "Hf(NH2)2", "BEB on Hartree–Fock's levels": 10.8, "BEB on G₀W₀'s levels": 12.1}, {"member": "Hf(NH2)2(NMe2)", "BEB on Hartree–Fock's levels": 18.0, "BEB on G₀W₀'s levels": 20.5}, {"member": "Hf(NH2)2(NMe2)2", "BEB on Hartree–Fock's levels": 25.0, "BEB on G₀W₀'s levels": 28.8}], "agreement": {"BEB on G₀W₀'s levels against BEB on Hartree–Fock's levels": {"on_each_member's_sign": {"agree": 3, "disagree": 0}, "on_each_pair's_order": {"agree": 3, "disagree": 0}, "mean_difference": 2.53, "mean_absolute_difference_as_percent_of_the_mean_size": 14.1, "mean_absolute_difference_in_changes_between_members_as_percent_of_their_mean_size": 17.6}}}, {"quantity": "the mean static electronic polarisability, in Å³", "methods_and_checks": ["ωB97M-V without its VV10 term, in PySCF, with all electrons in x2c-TZVPPall and diffuse functions. The polarisability is the electronic part alone, from the dipole in small static fields. The check that follows covers only the members that are marked as within it. On 16 measured polarisabilities (of hydrides, halides, three metallocenes and OsO4), ωB97M-V is off by a mean of 0.31 Å³ (3.6%), which passes the limit of 6% that was set beforehand, as do its trends."], "members": [{"member": "Hf(NH2)2", "ωB97M-V": 14.6}, {"member": "Hf(NH2)2(NMe2)", "ωB97M-V": 16.4}, {"member": "Hf(NH2)2(NMe2)2", "ωB97M-V": 19.6}]}]}